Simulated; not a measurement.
{"formula": "CsNaNbOF5", "space_group": "Pbcn", "property": "band gap", "method": {"name": "HSE06, without phonons or spin–orbit coupling, but for the values that name the coupling", "program": "dft"}, "notes": ["Coordinates of k are in the reciprocal axes of the conventional cell."], "values": {"band_gap_eV": 6.44, "gap_type": "indirect, but nearly direct", "valence_top_at": "zone-boundary point k = (0.5, 0, 0)", "conduction_bottom_at": "Γ", "least_direct_gap_eV": 6.45, "least_direct_gap_at": "zone-boundary point k = (0.5, 0.5, 0)", "band_gap_with_spin_orbit_eV": 6.43}, "structure": {"cell": {"a": 8.338, "b": 13.301, "c": 11.162}, "sites": [["Cs", "4c", 0, 0.0756, 0.25], ["Cs", "4c", 0, 0.6129, 0.25], ["Na", "8d", 0.2464, 0.3541, 0.0782], ["Nb", "8d", 0.2453, 0.3659, 0.4175], ["O", "8d", 0.2177, 0.4115, 0.2717], ["F", "8d", 0.0213, 0.3777, 0.4668], ["F", "8d", 0.0232, 0.1543, 0.9032], ["F", "8d", 0.2078, 0.0036, 0.9901], ["F", "8d", 0.2198, 0.2215, 0.3863], ["F", "8d", 0.2263, 0.1865, 0.0941]], "relaxed_in": "r²SCAN", "starting_structure": "a measured one from the Crystallography Open Database"}, "ground_state": {"method": "r²SCAN", "program": "dft", "energy_above_hull_meV_per_atom": 0, "band_gap_eV": 5.13, "magnetic_order": "none"}, "notes_on_the_results": {"notes": ["The gap with spin–orbit coupling is HSE06's, less the 0.01 eV that the coupling takes from the gap in r²SCAN on this structure."], "on_the_method": {"known_error": "In our tests on 35 oxides of early transition metals to which it gave over 4 eV, HSE06's gap was always wider than the measured one, mostly an edge of absorption, by 1.0 eV on average."}}, "run_times": {"this_property": ["HSE06 single point with band energies (72 atoms, 4 k-points, bands at 7 k-points): 1.8 min on 32 vCPUs (Intel Xeon).", "r²SCAN+SOC single point with band energies (72 atoms, 12 k-points, with a search for the band edges over many further k-points): 95 s on 16 vCPUs (Intel Xeon).", "Together these used 81 vCPU-minutes.", "Of these, the runs added for a study of the band edges with spin–orbit coupling (methods run: r²SCAN+SOC) used 25 vCPU-minutes.", "A calculation may also rest on runs that weren't added for it."]}}